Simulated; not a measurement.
{"material": "amorphous Zn₃₉In₃₁Zr₃₀ oxide", "nominal_atomic_percent": {"In": 12.63, "O": 59.27, "Zn": 15.89, "Zr": 12.22}, "how_its_cells_were_made": "The learned potential PET-MAD-S 1.6 cooled 6 melts of about 98 atoms (starting temperature 3500 to 4200 K) at 77 to 250 K/ps, with its pressure corrected to DFT's, to 45% of their starting temperature, and then to 300 K in a few ps. VASP, in r²SCAN+rVV10 without spin, then relaxed each glass's atoms and volume at 0 K. Springs kept the hot anions from pairing. So fast a quench leaves more disorder than a real glass has, and the composition may really crystallise or unmix.", "cell": "Number 1 of 6. One cell's values scatter about the glass's.", "atoms_in_the_cell": {"In": 12, "O": 58, "Zn": 16, "Zr": 12}, "structure": {"method": "A learned potential's quench, last relaxed in r²SCAN+rVV10 by our DFT code.", "cubic_cell_side_angstrom": 10.922, "positions_angstrom": {"In": [[0.1, 5.5, 8.38], [7.82, 5.91, 9.32], [0.59, 3.95, 2.68], [4.3, 7.55, 4.35], [7.15, 2.51, 10.41], [9.98, 10.38, 4.24], [1.91, 2.77, 8.09], [10.2, 3.03, 10.59], [6.13, 8.87, 8.88], [5.09, 3.62, 7.8], [8.44, 8.23, 2.72], [6.25, 6.47, 1.14]], "O": [[0.96, 7.51, 0.98], [8.43, 2.68, 1.06], [4.81, 7.79, 7.56], [9.55, 3.87, 3.48], [9.37, 2.28, 6.66], [3.13, 8.48, 2.71], [7.13, 4.68, 10.91], [5.23, 10.67, 8.41], [0.82, 1.05, 8.03], [4.75, 9.58, 4.62], [7.98, 9.19, 4.47], [10.49, 8.38, 3.6], [6.59, 5.11, 7.75], [2.53, 9.9, 7.99], [4.1, 6.31, 0.96], [4.83, 3.12, 3.28], [8.18, 10.3, 7.61], [1.8, 3.21, 4.26], [1.4, 4.5, 7.01], [9.66, 7.29, 6.07], [10.36, 9.83, 9.12], [9.75, 6.94, 9.41], [5.55, 1.32, 0.17], [8.48, 0.84, 4.29], [7.27, 9.86, 10.41], [2.57, 1.57, 10.4], [6.2, 0.3, 2.59], [0.9, 5.74, 4.16], [4.27, 4.01, 5.91], [9.36, 9.73, 1.51], [0.97, 3.9, 9.62], [3.92, 4.38, 9.36], [4.31, 9.44, 0.1], [1.79, 9.09, 5.28], [8.54, 6.61, 1.44], [6.1, 7.08, 10.06], [5.92, 0.9, 5.88], [3.84, 5.58, 3.81], [2.42, 3.56, 1.55], [7.31, 3.73, 5.43], [7.66, 7.7, 7.95], [3.39, 0.82, 2.58], [9.26, 4.33, 8.79], [2.81, 7.33, 9.59], [6.02, 6.55, 4.96], [3.79, 1.97, 7.94], [6.77, 2.45, 8.39], [10.45, 10.16, 6.34], [9.16, 1.37, 9.73], [0.21, 2.12, 1.35], [2.76, 6.84, 5.86], [10.37, 4.78, 0.97], [0.94, 10.74, 3.06], [6.37, 8.37, 2.06], [2.87, 0.69, 5.43], [6.65, 5.05, 2.68], [1.61, 10.08, 0.41], [0.74, 7.41, 7.52]], "Zn": [[8.09, 3.67, 7.28], [4.2, 0.83, 9.65], [5.11, 1.82, 1.98], [2.69, 3.66, 10.62], [9.16, 10.36, 10.63], [6.37, 6.8, 6.77], [3.41, 2.17, 4.26], [4.22, 0.36, 6.79], [1.3, 10.42, 9.43], [0.29, 9.19, 1.78], [8.83, 2.65, 4.78], [1.43, 10.7, 6.53], [3.74, 4.75, 2.13], [4.4, 6.16, 9.76], [6.77, 0.69, 7.59], [10.29, 6.68, 0.37]], "Zr": [[2.8, 10.16, 3.89], [6.66, 10.68, 4.44], [5.81, 4.56, 4.5], [9.7, 0.74, 7.8], [2.45, 4.84, 5.27], [2.78, 7.96, 7.67], [9.53, 8.48, 7.68], [5.97, 10.04, 0.95], [0.5, 7.42, 5.17], [8.47, 4.47, 1.92], [1.81, 1.02, 1.3], [2.85, 8.06, 0.67]]}}, "density": {"method": "The volume that VASP's r²SCAN+rVV10 gave after the learned potential's quench.", "known_error": "It was 4% from the measured density (root mean square) in 45 oxide glasses and dense films.", "g_per_cm3": 5.67}, "thermal_conductivity": {"method": "Calculated by the harmonic theory of Allen and Feldman, in r²SCAN+rVV10 without spin, by our plane-wave PAW DFT code. That relaxed the cell's atoms again at its volume, to 0.003 eV/Å, and found its force constants by perturbation theory, at 500 eV and Γ. They were interpolated to 4×4×4 wavevectors, with the long-ranged forces of the Born charges. A mode's diffusivity sums its couplings to the others by the heat flux, and we gave that sum's delta function a Gaussian's standard deviation of 1 meV, which is four spacings of the lower half of the modes. The modes have Bose–Einstein statistics, and the structure is frozen at every temperature. Anharmonicity, the long free paths of sound waves, any electrons' heat and a film's interfaces are left out.", "known_error": "It usually reads low, and it failed its check on films. For about 55 bulk oxide glasses at room temperature, it gave a median 0.8 of the measured value, and 0.65 to 1.1 for eight in ten. About a quarter of those were measured as diffusivities, which we multiplied by our own heat capacities. For 19 oxide and nitride films the median was 0.8 too, but that range was 0.5 to 1.6, and it predicted the changes between one laboratory's films no better than assuming none. In–Zn and In–Ga–Zn oxides read 0.45 to 0.75, and no oxide of Hf or Zr could be checked. Other temperatures are nearly unchecked, and the cold values can be much lower still, as Si₃N₄'s was at 100 K.", "at_300_k_w_per_m_k": 0.796, "along_x_y_and_z_at_300_k_w_per_m_k": [0.841, 0.736, 0.809], "by_temperature_w_per_m_k": {"100 K": 0.439, "150 K": 0.581, "200 K": 0.68, "250 K": 0.748, "300 K": 0.796, "400 K": 0.853, "500 K": 0.884, "600 K": 0.903}}, "dielectric_response": {"method": "Perturbation theory in r²SCAN+rVV10 by our DFT code, on a shifted 2×2×2 mesh, with the ions' part from the harmonic modes at Γ. One soft mode can dominate that part in a cell.", "known_error": "These weren't themselves checked against measurements. In 356 oxide cells both constants were a median 2% above those of a method in VASP, whose static constant erred by about 25% against measured oxides. That one was 1.6 to 1.8 times too high for five of nine films with much La or Zr, and only 0.4 to 0.6 of the four highest measured constants, those of Nb₂O₅, SrTa₂O₆, LaLuO₃ and a bismuth borate.", "electronic_dielectric_constant": 4.17, "static_dielectric_constant": 16.4, "mean_born_charges_e": {"In": 3.25, "O": -2.27, "Zn": 2.14, "Zr": 4.86}}, "notes_on_the_results": {"remarks": ["1 of the 6 melts showed Bragg peaks at first, and ended amorphous only when cooled again, faster."]}, "run_times": ["r²SCAN+rVV10 relaxation, perturbation theory with a field and Allen–Feldman sums in our DFT code (98 atoms): 611 s on 16 vCPUs (AMD EPYC)."]}